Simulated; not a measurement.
{"formula": "BaLa2O4", "space_group": "Pnma", "property": "Raman spectrum", "method": {"name": "harmonic modes at Γ, from force constants, Born charges and Raman tensors by perturbation theory in r²SCAN, with Placzek's formula for a powder's areas at 532 nm and 300 K, off resonance", "program": "The DFT code, with our own scripts for the modes, their symmetries and their areas", "known_error": "In our tests on 40 insulators, half of 110 measured Raman lines were met within 1.4%, and nine in ten within 7%; the line of largest area was the one that is measured strongest in 8 of 10 crystals (whose spectra we took from memory), and no efficiency was set against a measured one."}, "notes": ["Strongest means of largest area. Widths aren't calculated, and a narrow line may stand taller.", "The remaining notes are on the crystal's structure and ground state.", "The gap in r²SCAN is typically 20 to 30% too narrow, by our tests."], "caution": "Some of these results are doubtful; see the notes after them.", "values": {"lines_allowed_by_symmetry": 42, "strongest_line_cm-1": 321, "strongest_line_percent_of_area": 11, "strongest_line_efficiency_1e-9_per_cm_per_sr": 61, "total_efficiency_1e-9_per_cm_per_sr": 540, "lines": [{"frequency_cm-1": 44, "symmetry": "B1g", "area_percent_of_strongest": null, "kinetic_energy_and_motion": "Ba 90%"}, {"frequency_cm-1": 52, "symmetry": "B3g", "area_percent_of_strongest": 4, "kinetic_energy_and_motion": "Ba 99%"}, {"frequency_cm-1": 55, "symmetry": "Ag", "area_percent_of_strongest": 73, "kinetic_energy_and_motion": "La 69%, Ba 19%"}, {"frequency_cm-1": 73, "symmetry": "B1g", "area_percent_of_strongest": 27, "kinetic_energy_and_motion": "La 94%"}, {"frequency_cm-1": 76, "symmetry": "Ag", "area_percent_of_strongest": 27, "kinetic_energy_and_motion": "Ba 81%"}, {"frequency_cm-1": 77, "symmetry": "B2g", "area_percent_of_strongest": 4, "kinetic_energy_and_motion": "Ba 49%, La 47%"}, {"frequency_cm-1": 80, "symmetry": "B3g", "area_percent_of_strongest": 2, "kinetic_energy_and_motion": "La 95%"}, {"frequency_cm-1": 93, "symmetry": "B2g", "area_percent_of_strongest": "<1", "kinetic_energy_and_motion": "Ba 58%, La 40%"}, {"frequency_cm-1": 93, "symmetry": "B3g", "area_percent_of_strongest": 12, "kinetic_energy_and_motion": "La 96%"}, {"frequency_cm-1": 93, "symmetry": "Ag", "area_percent_of_strongest": 3, "kinetic_energy_and_motion": "Ba 66%, La 22%"}, {"frequency_cm-1": 101, "symmetry": "B1g", "area_percent_of_strongest": "<1", "kinetic_energy_and_motion": "La 88%"}, {"frequency_cm-1": 111, "symmetry": "B2g", "area_percent_of_strongest": "<1", "kinetic_energy_and_motion": "O 46%, La 32%, Ba 22%"}, {"frequency_cm-1": 125, "symmetry": "Ag", "area_percent_of_strongest": 31, "kinetic_energy_and_motion": "La 52%, O 46%"}, {"frequency_cm-1": 135, "symmetry": "B2g", "area_percent_of_strongest": 3, "kinetic_energy_and_motion": "O 49%, La 38%"}, {"frequency_cm-1": 143, "symmetry": "B2g", "area_percent_of_strongest": 2, "kinetic_energy_and_motion": "La 49%, Ba 45%"}, {"frequency_cm-1": 150, "symmetry": "Ag", "area_percent_of_strongest": 9, "kinetic_energy_and_motion": "La 91%"}, {"frequency_cm-1": 165, "symmetry": "Ag", "area_percent_of_strongest": 38, "kinetic_energy_and_motion": "O 57%, La 36%"}, {"frequency_cm-1": 165, "symmetry": "B2g", "area_percent_of_strongest": 7, "kinetic_energy_and_motion": "La 68%, O 25%"}, {"frequency_cm-1": 181, "symmetry": "B2g", "area_percent_of_strongest": 6, "kinetic_energy_and_motion": "La 88%"}, {"frequency_cm-1": 196, "symmetry": "Ag", "area_percent_of_strongest": 26, "kinetic_energy_and_motion": "La 59%, O 26%, Ba 16%"}, {"frequency_cm-1": 219, "symmetry": "B1g", "area_percent_of_strongest": 65, "kinetic_energy_and_motion": "O 96%; stretches La–O"}, {"frequency_cm-1": 223, "symmetry": "B3g", "area_percent_of_strongest": 14, "kinetic_energy_and_motion": "O 98%; stretches La–O"}, {"frequency_cm-1": 228, "symmetry": "Ag", "area_percent_of_strongest": 5, "kinetic_energy_and_motion": "O 62%, La 33%"}, {"frequency_cm-1": 231, "symmetry": "B2g", "area_percent_of_strongest": 4, "kinetic_energy_and_motion": "O 90%; stretches La–O"}, {"frequency_cm-1": 234, "symmetry": "B3g", "area_percent_of_strongest": 16, "kinetic_energy_and_motion": "O 98%; stretches La–O"}, {"frequency_cm-1": 234, "symmetry": "B1g", "area_percent_of_strongest": 2, "kinetic_energy_and_motion": "O 99%; stretches La–O"}, {"frequency_cm-1": 251, "symmetry": "Ag", "area_percent_of_strongest": 54, "kinetic_energy_and_motion": "O 83%, La 17%; stretches La–O"}, {"frequency_cm-1": 268, "symmetry": "B2g", "area_percent_of_strongest": 12, "kinetic_energy_and_motion": "O 97%; stretches La–O"}, {"frequency_cm-1": 284, "symmetry": "B3g", "area_percent_of_strongest": 23, "kinetic_energy_and_motion": "O 99%; stretches La–O"}, {"frequency_cm-1": 287, "symmetry": "B1g", "area_percent_of_strongest": 57, "kinetic_energy_and_motion": "O 99%; stretches La–O"}, {"frequency_cm-1": 300, "symmetry": "B2g", "area_percent_of_strongest": "<1", "kinetic_energy_and_motion": "O 91%"}, {"frequency_cm-1": 300, "symmetry": "Ag", "area_percent_of_strongest": 37, "kinetic_energy_and_motion": "O 93%"}, {"frequency_cm-1": 321, "symmetry": "Ag", "area_percent_of_strongest": 100, "kinetic_energy_and_motion": "O 97%; stretches La–O"}, {"frequency_cm-1": 335, "symmetry": "Ag", "area_percent_of_strongest": 48, "kinetic_energy_and_motion": "O 98%; stretches La–O"}, {"frequency_cm-1": 342, "symmetry": "B1g", "area_percent_of_strongest": 21, "kinetic_energy_and_motion": "O 96%; stretches La–O"}, {"frequency_cm-1": 342, "symmetry": "B3g", "area_percent_of_strongest": 95, "kinetic_energy_and_motion": "O 96%; stretches La–O"}, {"frequency_cm-1": 344, "symmetry": "B2g", "area_percent_of_strongest": 13, "kinetic_energy_and_motion": "O 97%; stretches La–O"}, {"frequency_cm-1": 399, "symmetry": "Ag", "area_percent_of_strongest": 23, "kinetic_energy_and_motion": "O 99%"}, {"frequency_cm-1": 414, "symmetry": "B2g", "area_percent_of_strongest": 3, "kinetic_energy_and_motion": "O 92%"}, {"frequency_cm-1": 482, "symmetry": "B2g", "area_percent_of_strongest": 10, "kinetic_energy_and_motion": "O 96%; stretches La–O"}, {"frequency_cm-1": 533, "symmetry": "Ag", "area_percent_of_strongest": 9, "kinetic_energy_and_motion": "O 97%; stretches La–O"}, {"frequency_cm-1": 538, "symmetry": "B2g", "area_percent_of_strongest": "<1", "kinetic_energy_and_motion": "O 95%; stretches La–O"}], "optical_modes_by_where_symmetry_allows_them": {"Raman": "14Ag + 7B1g + 14B2g + 7B3g", "infrared": "13B1u + 6B2u + 13B3u", "neither Raman nor infrared": "7Au"}, "mean_electronic_permittivity": 4.22}, "structure": {"cell": {"a": 10.715, "b": 3.703, "c": 12.652}, "sites": [["Ba", "4c", 0.2508, 0.25, 0.1456], ["La", "4c", 0.0733, 0.25, 0.8851], ["La", "4c", 0.0844, 0.25, 0.3886], ["O", "4c", 0.0684, 0.25, 0.5778], ["O", "4c", 0.2852, 0.25, 0.8219], ["O", "4c", 0.3726, 0.25, 0.5164], ["O", "4c", 0.4915, 0.25, 0.2837]], "relaxed_in": "r²SCAN", "starting_structure": "a calculated one from the Materials Project"}, "ground_state": {"method": "r²SCAN", "program": "dft", "energy_above_hull_meV_per_atom": 0, "magnetic_order": "none"}, "notes_on_the_results": {"notes": ["Its lines under 50 cm⁻¹ aren't counted among the strongest, in the shares or in the efficiencies. They lie close to the laser's own line, and their areas go nearly as the inverse square of an unsure frequency. As calculated, and in percent of the strongest line above 50 cm⁻¹, the area is 1 at 44 cm⁻¹.", "The line at 342 cm⁻¹ is 95% as strong as the strongest, so a small error could make them change places.", "A separate calculation of its harmonic spectrum, by frozen waves, found no imaginary mode at its own wavevectors.", "The remaining notes are on the crystal's structure and ground state.", "Learned potentials relaxed some other structures of this formula and put them higher, and DFT didn't calculate them, so one may still be lower."]}, "run_times": {"this_property": ["r²SCAN DFPT Γ-point phonons, permittivity and Born charges with their ground state (28 atoms, 20 k-points, further k-points of its own for the field's response): 88 s on 16 vCPUs (AMD EPYC).", "r²SCAN DFPT Raman tensors and χ⁽²⁾ with their ground state (28 atoms, 6 k-points, 20-point k-mesh for the density and further k-points of its own for the field's response): 2.0 min on 16 vCPUs (AMD EPYC).", "Together these used 56 vCPU-minutes."]}}